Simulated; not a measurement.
{"formula": "MgIn4Bi", "space_group": "Cmcm", "property": "orbital make-up of the electronic states", "method": {"name": "r²SCAN, with Löwdin's projections of the states", "program": "our DFT code", "known_error": "In our tests on 61 crystals, our DFT code and VASP agreed within 0.05 eV on a centre and 1 point on a share nine times in ten, but another choice of orbitals often changes a share by 10 to 60% of itself, and typically moves a centre by 0.1 eV, or by 0.3 for an early metal's d and 0.7 for a metal's p."}, "notes": ["Our DFT code projects the states on free atoms' orbitals, made orthogonal by Löwdin's method, and our own script averages over energy, so counts and shares are approximate.", "A shell's centre is the mean energy of the middle 80% of its filled states, over all its element's atoms, and its marks are the means around their 10% and 90% points. Its count includes its share of the bonds, so a formally empty shell has one too.", "Energies are from the Fermi level, and states are counted down to −17 eV. A shell may have gaps between its marks, so its centre is a mean and needn't be a level. Weight in a distant band can pull a mark far out, and the centre too.", "Densities of states are of both spins, and are converged to about 5%, except beside narrow peaks and in dips. Those at the Fermi level are averaged over about 0.1 eV, so beside a steep edge they take in its tail.", "The rest of the states lies in shells that aren't named, such as most elements' outer s, or in no orbital, as between the atoms. Most metals' empty p shells aren't projected on, so their neighbours' counts and shares take in part of that weight.", "These states are calculated without spin–orbit coupling, which would split Bi 6p and In 5p."], "values": {"filled_shells": {"In 5s": {"electrons_per_atom": 1.3, "centre_eV": -4.95, "lower_mark_eV": -7.9, "upper_mark_eV": -1.2}, "In 5p": {"electrons_per_atom": 2.0, "centre_eV": -3.28, "lower_mark_eV": null, "upper_mark_eV": -0.5}, "Bi 6s": {"electrons_per_atom": 1.8, "centre_eV": -10.69, "lower_mark_eV": -11.8, "upper_mark_eV": -4.1}, "Bi 6p": {"electrons_per_atom": 3.1, "centre_eV": -2.87, "lower_mark_eV": -6.5, "upper_mark_eV": -0.7}}, "states_at_the_fermi_level_per_eV_per_atom": 0.48, "mean_states_per_eV_per_atom_in_ranges_from_the_fermi_level": {"−1.5 to 0 eV": 0.43, "−0.3 to 0 eV": 0.47, "0 to 0.3 eV": 0.44, "0 to 1.5 eV": 0.48}, "shares_at_the_fermi_level_percent": {"In 5p": 59, "In 5s": 15, "Bi 6p": 15, "Bi 6s": 2, "the rest": 9}, "states_at_the_fermi_level_per_eV_per_atom_of_its_element": {"In 5s": 0.11, "In 5p": 0.43, "Bi 6s": 0.047, "Bi 6p": 0.42}}, "structure": {"cell": {"a": 6.217, "b": 20.383, "c": 5.129}, "sites": [["Mg", "4c", 0, 0.157, 0.25], ["In", "8g", 0.2396, 0.9544, 0.25], ["In", "8g", 0.2471, 0.2953, 0.25], ["Bi", "4c", 0, 0.6074, 0.25]], "relaxed_in": "r²SCAN", "starting_structure": "a calculated one from the Alexandria database"}, "ground_state": {"method": "r²SCAN", "program": "our DFT code", "energy_above_hull_meV_per_atom": 116, "magnetic_order": "none"}, "notes_on_the_results": {"notes": ["Part of In 5p lies far down, among the s bands, which pull its lower mark down to −8.3 eV, so that isn't given as a value.", "Within 1.5 eV of the Fermi level the density of states, per eV and atom and averaged over about 0.1 eV, is highest (0.53) at −0.40 eV. Within 1.5 eV of the Fermi level it is lowest (0.38) at −0.85 eV."]}, "run_times": {"this_property": ["Our DFT code, r²SCAN single point with density of states (12 atoms, 252 k-points, 1,573-point k-mesh for the density of states): 73 s on 16 vCPUs (Intel Xeon)."]}}